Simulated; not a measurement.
{"formula": "KBr", "space_group": "Fm-3m", "property": "relaxed structure and ground state", "method": {"name": "r²SCANh", "program": "dft", "in_general": "The crystal is relaxed with density functional theory in a plane-wave PAW code, using r²SCANh, a hybrid of r²SCAN with a tenth of exact exchange, with spin. DFT starts from a learned potential's guess (PET-MAD or PET-OMat) where that lies near the starting structure, and from the starting structure too where the guess goes far. A few collinear magnetic orders are tried wherever a moment survives, and the relaxation keeps the starting symmetry unless such an order lowers it. All this is at 0 K, for perfectly ordered crystals, without zero-point energy, spin–orbit coupling, a Hubbard U or long-range dispersion forces. Here r²SCAN relaxes each crystal first and searches its magnetic orders. r²SCANh then relaxes it again on a coarser k-mesh, and its energy is corrected to the usual mesh by the change that r²SCAN shows between the two. That leaves an error of about 2 meV per atom in an insulator, and up to 20 in a metal. Where both functionals give a crystal no moments and a gap of over 0.15 eV, and r²SCAN shows that the coarser mesh displaces its structure, that is corrected in the same way."}, "structure": {"cell": {"a": 6.609}, "sites": [["K", "4a", 0, 0, 0], ["Br", "4b", 0.5, 0.5, 0.5]], "relaxed_in": "r²SCANh", "starting_structure": "a measured one from the Crystallography Open Database", "before_relaxation": {"space_group": "Fm-3m", "cell": {"a": 6.585}, "sites": [["K", "4a", 0, 0, 0], ["Br", "4b", 0.5, 0.5, 0.5]]}}, "values": {"volume_Å3_per_atom": 36.09, "density_g_per_cm3": 2.74, "formation_energy_eV_per_atom": -2.014, "band_gap_eV": 5.69, "least_direct_gap_eV": 5.69, "magnetic_order": "none"}, "measured": ["Measured at an unlisted temperature: a = 6.600 Å (Wyckoff, Crystal Structures, volume 1, 1963; COD 9008650). The relaxed volume is 0.4% larger.", "The calculation began from the structure of COD 9009734 (the Crystallography Open Database).", "That cell is probably in kX units, and so 0.2% too short, which makes its volume 0.6% too small."], "notes_on_the_results": {"notes": ["Relaxed KBr: space group Fm-3m, 2 atoms in the primitive cell, 36.09 Å³ per atom, 2.74 g/cm³", "Neighbours: K has 6 Br at 3.30 Å [KBr₆ octahedron]. Br has 6 K at 3.30 Å.", "Formation energy: −2.014 eV per atom, from bcc K (space group Im-3m) and solid Br₂ (space group Cmce).", "Magnetism: no moments.", "r²SCAN had relaxed the crystal to 36.09 Å³ per atom.", "Band gap (r²SCANh): 5.69 eV, direct, at Γ. On this structure r²SCAN's gap is 5.07 eV, and direct."]}, "run_times": {"this_calculation": ["r²SCAN single point, 3 runs (2 atoms): from 1 s (5×5×5 k-mesh, spin-polarised) to 1 s (4×4×4 k-mesh) on 4 vCPUs, summing to 3 s.", "r²SCAN relaxation, 2 runs (2 atoms): 2 s (5×5×5 k-mesh, 4 steps) and 2 s (8×8×8 k-mesh, 2 steps) on 4 vCPUs.", "r²SCANh relaxation (2 atoms, 4×4×4 k-mesh, 2 steps): 11 s on 16 vCPUs (Intel Xeon).", "r²SCAN single point with band energies, 2 runs (2 atoms, 5×5×5 k-mesh): 1 s (bands at 47 k-points) and 1 s (bands at 2 k-points) on 4 vCPUs (Intel Xeon).", "r²SCANh single point (2 atoms, 4×4×4 k-mesh): 6 s on 16 vCPUs (Intel Xeon).", "Together these used 5.1 vCPU-minutes."]}}